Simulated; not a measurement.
{"formula": "Sc4CO3", "space_group": "Pm-3m", "property": "optical response and colour of a metal", "method": {"name": "r²SCAN", "program": "dft", "known_error": "In our tests on 21 metals, its reflectance near 633 nm missed the measured one by 4 percentage points in the median, but by 19 to 28 in copper, TiN and AuAl₂, and in an earlier test by 38 in VN."}, "notes": ["The spectrum is that of independent particles, without local fields or spin–orbit coupling. The free electrons' damping isn't calculated, but taken as 0.1 eV. The transitions between bands are smeared by 0.1 eV, and their lifetimes, which would smooth peaks and dips, are left out.", "A reflectance is a flat surface's at normal incidence, and the colour is that of its mirror reflection in daylight. They and ε are means over polarisations. The film is free-standing and has that mean ε, and the sunlight is AM1.5G. The sphere is far smaller than the wavelength, and a value for a range is a mean over photon energy. The dip is the lowest clear local minimum from 390 to 750 nm, and its place is only rough.", "The lowest plasmon is taken as the first energy at which ε₁ rises through zero with an ε₂ under 2, or under 5 if that zero is sharp. The strongest peak of energy loss can lie far higher."], "structure": {"cell": {"a": 4.499}, "sites": [["Sc", "1a", 0, 0, 0], ["Sc", "3c", 0, 0.5, 0.5], ["C", "1b", 0.5, 0.5, 0.5], ["O", "3d", 0.5, 0, 0]], "relaxed_in": "r²SCAN", "starting_structure": "a calculated one from the Alexandria database"}, "values": {"unscreened_plasma_energy_of_free_electrons_eV": 5.03, "lowest_plasmon_eV": 2.2, "interband_onset_eV": null, "width_of_clear_window_above_plasmon_eV": 0.0, "reflectance_percent": {"450 nm": 21, "550 nm": 16, "633 nm": 61, "650 nm": 63}, "permittivity_at_633_nm": {"ε1": -3.4, "ε2": 2.4}, "dip_in_reflectance": {"wavelength_nm": 530, "reflectance_percent": 15}, "interband_ε2": {"0.5 eV": 28, "0.75 eV": 20, "1 eV": 5.2, "1.25 eV": 3.6, "1.5 eV": 4.0, "2 eV": 1.8, "3 eV": 4.2, "5 eV": 4.6}, "plasmonic_quality_−ε1/ε2_at_633_nm": 1.4, "colour_CIELAB": {"L*": 59, "a*": 36, "b*": 11, "C*": 38}, "sunlight_absorbed_by_an_opaque_piece_percent": 42, "daylight_through_a_10_nm_film_percent": 76, "absorption_of_a_small_sphere_in_water_um2_per_um3": {"400 to 700 nm": 36, "700 to 1350 nm": 13}, "mean_interband_ε2_from_800_to_2500_nm": 11}, "ground_state": {"method": "r²SCAN", "program": "dft", "energy_above_hull_meV_per_atom": 28, "magnetic_order": "none"}, "notes_on_the_results": {"notes": ["With the transitions between bands, the lowest plasmon lies at 2.20 eV, where the mean ε₁ rises through zero and ε₂, with the free electrons' part, is 2.1. With such a loss a zero counts only if its width is under a fifth of its energy, and this one's width is 0.38 eV.", "Up to 8 eV, the mean ε₂ of the transitions between bands has local peaks of 4.4 at 3.9 eV, 4.9 at 5.2 eV and 5.4 at 6.7 eV. It is already over 1 at 0.3 eV, the lowest energy that is looked at, so no onset is given. It is over 1 at the plasmon, so no clear window, in which it would stay under 1, opens there.", "Between 0.5 and 5 eV, a small sphere of it in water absorbs with its most prominent peak at 1.98 eV, where its cross-section for each volume is 89 μm² per μm³ and ε is −3.1 + 2.3i. The sphere's plasmon needs ε₁ near −3.5 and a small ε₂."]}, "run_times": {"this_property": ["r²SCAN single point with independent-particle optics (8 atoms, 686 k-points, 86 bands, k·p interpolation between the k-points): 27 s on 4 vCPUs (AMD EPYC)."]}}